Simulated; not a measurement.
{"material": "amorphous SiO₂/largely crystalline HfO₂ with an oxide layer of 75% Mg and 25% Sr", "family": "dipole layers between amorphous silica and largely crystalline hafnia", "design": {"dopant": "Sr", "codopant": "Mg", "share": 75}, "added_cations_1e14_per_cm2": {"Mg": 5.44, "Sr": 1.81}, "method": "Learned potentials made this structure. NEP89 quenched the two films, and PET-MAD relaxed them, and then, with every mass set to 25 u, melted the middle of the stack at 5000 K, held it at 3200 K for 4.5 ps, cooled it to 1400 K in 9 ps and then to 100 K, and relaxed it. r²SCAN at 500 eV (PAW, Γ point, dipole correction) then relaxed it for up to 12 steps, towards 0.12 eV/Å. Atoms tagged 0 stayed where the potentials put them, and those tagged 2 moved as one body. The undoped stacks' and crystalline oxides' values were calculated beforehand in the DFT code, with the same PAW files. A threshold shift is the vacuum step of a blank, which is the same stack with a layer of HfO₂, less this stack's.", "check_against_measurements": "This method missed its check: for six elements, differences between mean shifts were 0.32 V off, where 0.25 was allowed and predicting no change gives 0.44. That supports a large change's direction, and not its size. The other quantities are unchecked. Measured with Sr alone, in other stacks: the most negative of five caps of unknown dose (Kirsch et al., Applied Physics Letters, 2008), whose shifts were 0.25 to 0.6 V in size (Sivasubramani et al., VLSI Symposium 2007).", "limits": "There is no silicon channel, gate metal or fixed charge, and the layer was put at the interface by hand. The potentials have no explicit long-range electrostatics. PET-MAD's energies favour large dipoles more than r²SCAN's do, so it probably exaggerates differences between layers. The slab's free faces can set its gap. The melt's height is fixed by an assumed volume for each oxide, which the added thickness mostly repeats.", "note": "This is one small glass. Its step scatters from glass to glass by 0.6 to 1.2 V, depending on the layer, so only the mean of many is a prediction. A state's shares are as the DFT code divides it among the atoms, and another division would give other shares.", "zero_of_the_shifts": "The blank only adds HfO₂ to HfO₂, which should shift nothing, yet its vacuum step lies 0.26 ± 0.05 V from that of the stack with no layer, for an unknown cause. So the zero of these shifts is unsure by about that much, and those from the blank were mostly more negative than the measured ones.", "threshold_shift_of_all_cells_V": {"mean": -0.595, "standard_error": 0.08, "cells": 128, "mean_from_the_stack_with_no_layer": -0.33}, "r2SCAN": {"vacuum_step_hafnia_less_silica_eV": -1.074, "slab_gap_eV": 4.063, "highest_filled_state_shares": {"O": 0.95, "Si": 0.04, "Hf": 0.0, "Mg": 0.01, "Sr": 0.0}, "lowest_empty_state_shares": {"O": 0.49, "Si": 0.01, "Hf": 0.45, "Mg": 0.04, "Sr": 0.0}, "threshold_shift_V": -0.446, "largest_force_left_eV_per_angstrom": 0.096, "dopants": {"Mg": {"effective_coordination_number": 4.33, "oxygen_bond_angstrom": 2.033, "share_of_its_oxygens_on_Si": 0.46, "share_of_its_oxygens_on_Hf": 0.75}, "Sr": {"effective_coordination_number": 5.17, "oxygen_bond_angstrom": 2.572, "share_of_its_oxygens_on_Si": 0.75, "share_of_its_oxygens_on_Hf": 0.5}}, "Si_O_Si_bridges": 41, "oxygens_on_one_Si": 14, "O_O_bonds": 0}, "structure_from_the_learned_potentials": {"cell_angstrom": [10.5, 10.5, 28.0], "elements": "O Si O Si O O O Si O O Si Si O O Si Si O Si O Si O O O O O O Si O O Si Si O Si O O O O O O O O O Si O Si Si Si Si O O O O O O O O Si Si O O O O Si Si O O Si O O O O Si O O Hf O Hf O O O O O O O Hf Hf O Hf O O O O O O O O O O O Hf O Hf O O O Hf Hf O Hf O Hf O O O O Hf O O O O O Hf Hf Hf O Hf O Hf O O O O O Hf Hf O Hf Hf Hf O Hf O Hf O Mg Mg Sr Sr O O O O O O Mg Mg Mg O O Mg", "tags": "1001101011100111000101100011100111001000000110010111100010001011001111101211211111111112221221112222222121112221222121212221111122212112222111221111111111111111", "positions_angstrom": [[8.286, 2.374, 11.325], [8.084, 5.656, 6.451], [2.458, 1.23, 7.647], [7.899, 2.183, 15.474], [4.096, 6.036, 9.748], [4.621, 7.228, 5.356], [2.359, 3.042, 9.713], [8.967, 0.831, 7.035], [0.943, 0.395, 10.648], [5.816, 8.388, 10.479], [1.993, 3.316, 11.244], [7.81, 8.662, 6.652], [7.625, 8.585, 8.286], [8.462, 6.781, 10.539], [0.608, 8.678, 13.399], [6.666, 9.288, 9.476], [8.011, 5.58, 8.079], [2.859, 3.557, 5.618], [8.404, 7.239, 6.124], [9.085, 4.794, 14.318], [5.014, 1.647, 7.094], [2.65, 7.386, 16.876], [0.372, 3.04, 11.578], [6.356, 9.006, 6.02], [0.539, 3.223, 7.816], [4.599, 8.04, 7.819], [6.97, 1.514, 10.879], [9.284, 4.422, 10.026], [2.225, 8.753, 13.213], [5.016, 5.669, 5.77], [3.93, 6.607, 8.246], [7.357, 0.03, 10.381], [1.232, 7.406, 9.04], [2.479, 4.86, 11.568], [9.648, 1.973, 6.087], [4.716, 5.544, 7.348], [9.439, 9.181, 10.453], [10.43, 6.488, 8.803], [6.643, 5.344, 5.686], [5.637, 10.237, 8.609], [2.336, 6.854, 8.003], [2.965, 3.714, 7.229], [6.07, 1.26, 8.241], [8.446, 6.196, 14.797], [3.143, 6.287, 11.043], [10.417, 3.417, 6.297], [4.815, 8.59, 6.29], [8.927, 8.046, 11.524], [9.85, 0.458, 8.33], [7.702, 8.217, 12.511], [4.5, 10.479, 13.781], [2.662, 2.314, 12.276], [1.929, 7.248, 10.53], [3.967, 4.629, 5.023], [7.546, 1.38, 7.593], [0.984, 8.976, 8.895], [5.599, 1.205, 13.724], [3.644, 0.997, 6.505], [3.87, 9.921, 6.075], [9.304, 4.615, 6.066], [4.038, 6.981, 12.156], [1.226, 3.705, 5.314], [9.022, 5.864, 9.328], [9.335, 3.617, 11.403], [8.76, 9.914, 6.248], [3.258, 1.998, 5.258], [0.016, 10.098, 9.609], [0.075, 10.241, 13.455], [6.121, 2.151, 9.621], [9.109, 4.545, 12.707], [4.733, 2.344, 14.512], [2.073, 2.758, 8.182], [7.054, 1.112, 14.535], [3.318, 9.148, 21.155], [0.088, 10.463, 15.561], [8.821, 7.742, 19.326], [1.566, 8.034, 21.441], [1.511, 8.137, 19.331], [3.654, 9.461, 18.49], [1.531, 1.548, 14.871], [8.447, 2.748, 19.309], [7.974, 3.699, 14.877], [5.075, 3.062, 19.072], [2.274, 9.822, 15.955], [3.198, 7.276, 18.815], [3.14, 3.434, 18.293], [5.957, 5.622, 13.543], [10.316, 0.121, 22.543], [8.565, 4.219, 22.97], [5.064, 4.218, 22.977], [1.657, 2.667, 19.347], [8.568, 1.413, 22.918], [1.568, 9.473, 22.967], [5.118, 7.446, 19.313], [0.39, 0.609, 17.634], [2.398, 3.806, 16.398], [10.315, 9.149, 21.154], [8.565, 9.471, 22.969], [5.066, 6.662, 22.92], [3.317, 5.368, 22.546], [10.313, 1.372, 20.959], [3.318, 0.118, 22.546], [1.563, 6.663, 22.912], [7.909, 5.445, 18.615], [1.562, 1.414, 22.916], [9.791, 5.922, 18.932], [10.284, 2.155, 18.771], [2.49, 6.183, 14.714], [6.816, 0.119, 22.546], [3.318, 3.899, 21.155], [8.564, 2.783, 21.444], [10.386, 6.618, 17.224], [6.812, 3.9, 21.156], [3.318, 1.372, 20.964], [5.066, 9.47, 22.973], [3.143, 8.062, 14.995], [6.811, 6.622, 20.964], [10.407, 3.902, 17.802], [6.814, 9.15, 21.154], [7.301, 7.56, 16.673], [10.316, 6.621, 20.959], [8.565, 8.034, 21.443], [6.814, 5.368, 22.548], [1.54, 5.672, 16.388], [3.49, 1.612, 17.413], [6.396, 6.164, 15.347], [5.053, 7.692, 15.197], [3.399, 1.008, 15.461], [1.569, 4.221, 22.969], [3.317, 6.622, 20.962], [5.069, 1.413, 22.922], [7.18, 2.266, 16.931], [8.567, 6.66, 22.913], [5.0, 0.271, 18.227], [6.83, 3.733, 18.248], [10.317, 3.897, 21.154], [5.066, 8.032, 21.445], [1.568, 2.783, 21.442], [10.317, 5.369, 22.542], [6.619, 9.585, 18.283], [6.978, 7.608, 18.627], [5.905, 4.884, 16.84], [5.065, 2.782, 21.446], [6.814, 1.374, 20.962], [9.235, 7.658, 15.891], [1.787, 9.727, 18.04], [3.708, 9.538, 11.418], [3.843, 4.428, 13.676], [10.306, 7.726, 12.384], [8.873, 9.617, 15.975], [2.48, 5.382, 18.416], [5.95, 1.466, 12.155], [5.149, 0.025, 16.32], [0.065, 4.657, 14.994], [0.987, 1.166, 12.45], [6.921, 9.567, 16.216], [6.1, 7.129, 12.097], [9.469, 1.767, 15.58], [0.408, 8.254, 14.968], [0.585, 2.975, 15.817]]}, "structure_after_r2SCAN": {"cell_angstrom": [10.5, 10.5, 28.0], "elements": "O Si O Si O O O Si O O Si Si O O Si Si O Si O Si O O O O O O Si O O Si Si O Si O O O O O O O O O Si O Si Si Si Si O O O O O O O O Si Si O O O O Si Si O O Si O O O O Si O O Hf O Hf O O O O O O O Hf Hf O Hf O O O O O O O O O O O Hf O Hf O O O Hf Hf O Hf O Hf O O O O Hf O O O O O Hf Hf Hf O Hf O Hf O O O O O Hf Hf O Hf Hf Hf O Hf O Hf O Mg Mg Sr Sr O O O O O O Mg Mg Mg O O Mg", "tags": "1001101011100111000101100011100111001000000110010111100010001011001111101211211111111112221221112222222121112221222121212221111122212112222111221111111111111111", "positions_angstrom": [[8.378, 2.315, 11.212], [8.084, 5.656, 6.451], [2.458, 1.23, 7.647], [7.978, 2.009, 15.268], [4.112, 6.064, 9.759], [4.621, 7.228, 5.356], [2.406, 3.024, 9.697], [8.967, 0.831, 7.035], [0.948, 0.382, 10.632], [5.811, 8.376, 10.45], [2.03, 3.298, 11.224], [7.81, 8.662, 6.652], [7.625, 8.585, 8.286], [8.412, 6.743, 10.492], [0.589, 8.583, 13.209], [6.667, 9.283, 9.464], [8.011, 5.58, 8.079], [2.859, 3.557, 5.618], [8.404, 7.239, 6.124], [9.116, 4.65, 14.143], [5.014, 1.647, 7.094], [2.741, 7.202, 16.575], [0.423, 3.021, 11.538], [6.356, 9.006, 6.02], [0.539, 3.223, 7.816], [4.599, 8.04, 7.819], [7.021, 1.514, 10.818], [9.352, 4.38, 9.916], [2.188, 8.742, 12.985], [5.016, 5.669, 5.77], [3.93, 6.607, 8.246], [7.372, 0.016, 10.347], [1.229, 7.403, 9.039], [2.524, 4.838, 11.54], [9.648, 1.973, 6.087], [4.716, 5.544, 7.348], [9.429, 9.15, 10.42], [10.43, 6.488, 8.803], [6.643, 5.344, 5.686], [5.637, 10.237, 8.609], [2.336, 6.854, 8.003], [2.965, 3.714, 7.229], [6.07, 1.26, 8.241], [8.474, 6.025, 14.671], [3.148, 6.289, 11.056], [10.417, 3.417, 6.297], [4.815, 8.59, 6.29], [8.9, 7.998, 11.467], [9.85, 0.458, 8.33], [7.705, 8.194, 12.485], [4.56, 10.361, 13.534], [2.732, 2.285, 12.218], [1.936, 7.235, 10.516], [3.967, 4.629, 5.023], [7.546, 1.38, 7.593], [0.984, 8.976, 8.895], [5.669, 1.068, 13.597], [3.644, 0.997, 6.505], [3.87, 9.921, 6.075], [9.304, 4.615, 6.066], [4.015, 7.014, 12.18], [1.226, 3.705, 5.314], [9.029, 5.843, 9.309], [9.395, 3.574, 11.286], [8.76, 9.914, 6.248], [3.258, 1.998, 5.258], [0.006, 10.091, 9.603], [-0.009, 10.111, 13.285], [6.138, 2.168, 9.596], [9.102, 4.541, 12.53], [4.825, 2.173, 14.437], [2.073, 2.758, 8.182], [7.136, 0.901, 14.371], [3.414, 8.961, 20.86], [0.127, 10.276, 15.388], [8.922, 7.575, 19.044], [1.661, 7.847, 21.145], [1.615, 7.958, 19.039], [3.774, 9.284, 18.236], [1.56, 1.363, 14.586], [8.546, 2.61, 19.033], [8.031, 3.502, 14.626], [5.153, 2.818, 18.807], [2.344, 9.63, 15.708], [3.296, 7.104, 18.506], [3.239, 3.264, 18.004], [6.008, 5.487, 13.346], [10.412, -0.066, 22.248], [8.66, 4.031, 22.674], [5.159, 4.031, 22.682], [1.744, 2.526, 19.058], [8.663, 1.225, 22.623], [1.664, 9.285, 22.672], [5.21, 7.258, 19.019], [0.506, 0.448, 17.397], [2.488, 3.627, 16.1], [10.411, 8.961, 20.859], [8.66, 9.283, 22.674], [5.161, 6.474, 22.624], [3.413, 5.181, 22.25], [10.408, 1.184, 20.663], [3.414, -0.07, 22.251], [1.658, 6.475, 22.617], [7.981, 5.29, 18.306], [1.657, 1.227, 22.62], [9.858, 5.742, 18.654], [10.377, 1.995, 18.501], [2.493, 5.997, 14.424], [6.912, -0.068, 22.25], [3.414, 3.711, 20.859], [8.66, 2.596, 21.148], [10.462, 6.453, 16.967], [6.908, 3.712, 20.861], [3.413, 1.184, 20.668], [5.162, 9.282, 22.677], [3.182, 7.852, 14.653], [6.906, 6.435, 20.668], [10.506, 3.74, 17.527], [6.909, 8.963, 20.858], [7.308, 7.443, 16.433], [10.411, 6.433, 20.664], [8.66, 7.847, 21.148], [6.91, 5.18, 22.252], [1.604, 5.5, 16.14], [3.484, 1.408, 17.18], [6.426, 6.012, 15.155], [5.091, 7.532, 14.939], [3.433, 0.81, 15.241], [1.664, 4.033, 22.674], [3.413, 6.434, 20.666], [5.165, 1.225, 22.626], [7.255, 2.116, 16.713], [8.663, 6.472, 22.618], [5.065, 0.153, 17.988], [6.9, 3.574, 18.017], [10.412, 3.709, 20.859], [5.161, 7.844, 21.149], [1.663, 2.595, 21.147], [10.412, 5.181, 22.247], [6.691, 9.485, 18.049], [7.061, 7.529, 18.38], [5.903, 4.691, 16.614], [5.16, 2.594, 21.151], [6.91, 1.186, 20.666], [9.274, 7.506, 15.701], [1.918, 9.572, 17.784], [3.648, 9.563, 11.191], [3.942, 4.211, 13.581], [10.291, 7.583, 12.242], [8.927, 9.459, 15.841], [2.579, 5.201, 18.124], [6.016, 1.528, 12.087], [5.205, -0.111, 16.086], [0.104, 4.485, 14.771], [1.049, 1.101, 12.483], [6.966, 9.445, 15.958], [6.088, 7.125, 12.064], [9.543, 1.601, 15.387], [0.446, 8.114, 14.769], [0.662, 2.808, 15.568]]}, "run_times": ["melt and quench of 2 cells with the learned potential PET-MAD, 64 runs (160 atoms): 2,382 to 5,599 s each on 4 vCPUs (AMD EPYC, Intel Xeon).", "r²SCAN relaxation, 128 runs (160 atoms): 110 to 929 s each on 16 vCPUs (AMD EPYC, Intel Xeon).", "HSE06 single point, 4 runs (160 atoms): 426 to 671 s each on 16 vCPUs (AMD EPYC)."]}